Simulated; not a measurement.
{"formula": "Tl2TcI4Cl2", "space_group": "C2/m", "property": "relaxed structure and formation energy", "method": {"name": "r²SCAN+rVV10", "program": "our DFT code"}, "notes": ["The values with spin–orbit coupling rest on a further run, with no atom moved and the spins started along c. All the others leave it out. In our tests on six compounds, our DFT code and VASP differed by 0.01 eV per atom on average in the coupling's effect on the formation energy.", "The hull is built from a list of measured and predicted phases of these elements, in the same method. Most of those were relaxed by a learned potential and then loosely by DFT, which in a few left the potential's cell as it was.", "In our tests the cohesive energies of 22 transition metals missed by 0.4 eV per atom on average, and a compound carries its elements' errors in proportion.", "Without spin–orbit coupling, which lowers free atoms of Tl, Pb, Bi and Po, the cohesive energy is too high.", "The density takes Tc's mass number as 98.", "The formation energy is relative to hcp Tl, hcp Tc, solid I₂ and Cl₂ molecules.", "Our list of phases has no other structure of this formula, so none was compared.", "Technetium has no stable isotope, so this crystal is radioactive.", "Its gap is called direct or indirect in the zone of the magnetic cell, which is twice as large as the crystal's primitive cell and folds its bands.", "Without a U, the gap in r²SCAN+rVV10 of a compound with moments on an open d shell can be several times too narrow.", "r²SCAN+rVV10 can choose the wrong magnetic order, or give one to a crystal that really has none."], "structure": {"cell": {"a": 12.304, "b": 7.854, "c": 7.912, "beta": 129.32}, "sites": [["Tl", "4i", 0.2503, 0, 0.7035], ["Tc", "2a", 0, 0, 0], ["I", "8j", 0.0288, 0.2451, 0.7857], ["Cl", "4i", 0.244, 0, 0.2853]], "relaxed_in": "r²SCAN+rVV10", "before_relaxation": {"source": "a calculated one from the Alexandria database", "space_group": "C2/m", "cell": {"a": 12.783, "b": 8.038, "c": 8.062, "beta": 129.04}, "sites": [["Tl", "4i", 0.2504, 0, 0.703], ["Tc", "2a", 0, 0, 0], ["I", "8j", 0.028, 0.2418, 0.7888], ["Cl", "4i", 0.2351, 0, 0.2796]]}}, "values": {"formation_energy_eV_per_atom": -0.723, "energy_above_hull_meV_per_atom": 0, "cohesive_energy_eV_per_atom": 2.92, "band_gap_eV": 1.01, "gap_is_direct": false, "least_direct_gap_eV": 1.02, "density_g_per_cm3": 6.09, "volume_Å3_per_atom": 32.86, "magnetic_order": "antiferromagnetic", "kind_of_order_is_decided_in_this_method": true, "net_moment_μB_per_formula_unit": 0.0, "formation_energy_with_spin_orbit_eV_per_atom": -0.678, "band_gap_with_spin_orbit_eV": 0.94, "dimensions_of_bonding": 3, "is_polar": false, "nearest_neighbours_Å": {"Tc–Cl": 2.35, "Tc–I": 2.73, "Tl–Cl": 3.26}, "neighbours": {"Tl": "1 Cl at 3.26 Å and 8 I (2 at 3.65, 2 at 3.69 and 4 at 3.72 Å)", "Tc": "2 Cl at 2.35 Å (180° apart) and 4 I at 2.73 Å [TcCl₂I₄ octahedron]", "I": "1 Tc at 2.73 Å and 4 Tl (1 at 3.65, 1 at 3.69 and 2 at 3.72 Å)", "Cl": "1 Tc at 2.35 Å and 1 Tl at 3.26 Å (Tc–Cl–Tl 100°)"}, "lowest_mixture_of_other_formulas": [{"formula": "Tl2TcI6", "space_group": "Fm-3m", "share_of_atoms": 0.667, "formation_energy_eV_per_atom": -0.447, "structure_is_from": "our own calculations"}, {"formula": "Tl2TcCl6", "space_group": "Fm-3m", "share_of_atoms": 0.333, "formation_energy_eV_per_atom": -1.236, "structure_is_from": "Alexandria"}], "energy_above_that_mixture_meV_per_atom": -13}, "notes_on_the_results": {"notes": ["DFT reaches this structure both by itself and after a learned potential has taken the relaxation's first steps. No distortion of lower symmetry was looked for, except any that an order of spins or orbitals brings, so the crystal may be unstable against one.", "Through its 8 I and 1 Cl, Tl shares faces with 2 Tl and 1 Tc, edges with 4 Tl and 3 Tc, and corners with 8 Tl. Through its 4 I and 2 Cl, Tc shares faces with 2 Tl, and edges with 6 Tl."], "on_the_method": {"known_error": "On compounds with a large volume per atom in our tests, it missed measured formation enthalpies by 0.06 eV per atom and volumes by 1.7% on average. Its competing phases and elements may have used any of our builds. Put on one zero, their energies agreed within 0.13 meV per atom in nine of ten, but about one magnetic run in fifty ended in another state."}}, "run_times": {"relaxation_and_ground_state": ["The learned potential PET-MAD, first guess at the structure, which DFT may not use (9 atoms): 15 s on 4 vCPUs (Intel Xeon).", "Our DFT code, r²SCAN+rVV10 single point, 5 runs (9 atoms): from 16 s (48 k-points, light settings) to 20 s (48 k-points, spin-polarised, light settings) on 4 vCPUs (Intel Xeon), summing to 91 s.", "Our DFT code, r²SCAN+rVV10 single point, 6 runs (spin-polarised): from 8 s to 23 s (both of those: 18 atoms, 24 k-points, light settings) on 16 vCPUs, summing to 81 s.", "Our DFT code, r²SCAN+rVV10 relaxation, 5 runs (spin-polarised): from 13 s (9 atoms, 3×3×3 k-mesh, 5 steps) to 25 s (18 atoms, 64 k-points, 4 steps) on 16 vCPUs, summing to 93 s.", "Our DFT code, r²SCAN+rVV10 single point with band energies, 3 runs (18 atoms, spin-polarised): from 19 s (12 k-points, bands at 13 k-points) to 50 s (64 k-points, bands at 21 k-points) on 16 vCPUs (Intel Xeon), summing to 2.0 min.", "Our DFT code, r²SCAN+rVV10+SOC single point with band energies (18 atoms, 12 k-points, bands at 13 k-points): 62 s on 16 vCPUs (Intel Xeon).", "Together these used 1.7 vCPU-hours."]}}